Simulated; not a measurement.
{"formula": "PbSe", "space_group": "Fm-3m", "property": "the gap and the moments in a hybrid functional", "method": {"name": "a hybrid functional, starting from the crystal as relaxed in r²SCAN+rVV10", "program": "dft", "settings": {"hybrid": "B3LYP"}, "run_in": "B3LYP", "as_run": ["The DFT code calculated the crystal as relaxed in r²SCAN+rVV10, with no atom moved, in B3LYP, which has 20% exact exchange at every range, with parameters fitted to molecules."], "in_general": "Bands and any moments are made self-consistent in the hybrid from the ground state's magnetic order, with atoms held and without spin–orbit coupling. The less a crystal screens, the more exact exchange it needs. In our tests against 125 nonmagnetic solids' measured gaps, HSE06 was mostly nearer where PBE0 gave under 5 eV, which averaged 0.5 too wide. PBE0 was nearer above. Beyond 6.5 eV both fell short. The DFT code gives the levels and the moments, and our own scripts find the band edges among them.", "caveats": ["Spin–orbit coupling, which is left out, may narrow or close this gap. In our tests on 186 insulators with lead, pooled over methods from PBE and r²SCAN to hybrids and G₀W₀, it took 0.3 eV off the gap in the median, and up to 1.4."]}, "notes": ["The DFT code calculated the crystal as relaxed in r²SCAN+rVV10, with no atom moved, in B3LYP, which has 20% exact exchange at every range, with parameters fitted to molecules."], "structure": {"cell": {"a": 6.14}, "sites": [["Pb", "4a", 0, 0, 0], ["Se", "4b", 0.5, 0.5, 0.5]], "relaxed_in": "r²SCAN+rVV10", "starting_structure": "a measured one from the Crystallography Open Database"}, "values": {"band_gap_by_B3LYP_in_eV": 1.21}, "notes_on_the_results": {"notes": ["Band gap (B3LYP): 1.21 eV, direct, at L. Spin–orbit coupling, which is left out, may narrow or close this gap. In our tests on 186 insulators with lead, pooled over methods from PBE and r²SCAN to hybrids and G₀W₀, it took 0.3 eV off the gap in the median, and up to 1.4. r²SCAN+rVV10's own gap is 0.57 eV, and direct."]}, "run_times": {"this_calculation": ["B3LYP single point (2 atoms, 6×6×6 k-mesh): 5 s on 16 vCPUs (Intel Xeon)."]}}